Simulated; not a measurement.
{"formula": "CrMn2GeN", "space_group": "P-4m2", "property": "plasma frequency and Fermi velocity", "method": {"name": "r²SCAN", "program": "The DFT code and BoltzTraP2 26.3.1", "known_error": "In our tests on 28 metals, its plasma frequencies missed the measured ones by 13% in the median and were mostly too high, most of all in the magnets Fe and FeSn, at 1.7 and 2.6 times the measured."}, "notes": ["BoltzTraP2 interpolated the bands from 164 irreducible k-points. The sums over the Fermi surface are at 300 K, without spin–orbit coupling. The plasma frequency is Drude's, unscreened. All electrons are taken to have one mean free path λ, which isn't calculated. Correlations that make electrons heavier are left out.", "These are the figures of the magnetic order that is given, and can change much with that order.", "The remaining notes are on the crystal's structure and ground state.", "r²SCAN can give a metal moments that are too large, or that the real one lacks, and can choose the wrong order.", "r²SCAN's large moments on Mn made several metals' volumes over 5% too large in our tests."], "structure": {"cell": {"a": 3.98, "c": 4.035}, "sites": [["Cr", "1a", 0, 0, 0], ["Mn", "2g", 0, 0.5, 0.4659], ["Ge", "1b", 0.5, 0.5, 0], ["N", "1d", 0, 0, 0.5]], "relaxed_in": "r²SCAN", "starting_structure": "a calculated one from the Alexandria database"}, "values": {"plasma_frequency_eV": 3.55, "rms_fermi_velocity_1e5_m_per_s": 4.43, "resistivity_times_mean_free_path_1e-16_ohm_m2": 17.6, "lowest_plasma_frequency_eV": 2.07, "highest_plasma_frequency_eV": 4.09, "resistivity_times_mean_free_path_along_best_axis_1e-16_ohm_m2": 13.5, "resistivity_times_mean_free_path_along_worst_axis_1e-16_ohm_m2": 44.4}, "ground_state": {"method": "r²SCAN", "program": "dft", "energy_above_hull_meV_per_atom": 80, "magnetic_order": "antiferromagnetic"}, "notes_on_the_results": {"notes": ["The plasma frequency is 4.09 eV in the ab plane and 2.07 along c, with a root mean square of 3.55. On their own k-mesh, these sums have 0.31 states per eV and atom at the Fermi level.", "The resistivity times λ is 13.5 × 10⁻¹⁶ Ω m² in the ab plane and 44.4 along c, with a harmonic mean of 17.6.", "The remaining notes are on the crystal's structure and ground state.", "The crystal's relaxation began in space group P4/mmm with 5 atoms in the primitive cell, and didn't keep that symmetry."]}, "run_times": {"this_property": ["r²SCAN single point with band energies, 3 runs (10 atoms, 648 k-points, spin-polarised): from 8 s (bands at 65 k-points) to 51 s (bands at 320 k-points) on 16 vCPUs, summing to 73 s.", "BoltzTraP2, band interpolation and Boltzmann transport, 2 runs (10 atoms, 10 bands): 3 s (65 irreducible k-points) and 4 s (164 irreducible k-points) on 4 vCPUs (Intel Xeon).", "Together these used 20 vCPU-minutes."]}}